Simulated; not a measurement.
{"formula": "RbSbB2O6", "space_group": "Pmn2_1", "property": "phonon spectrum", "method": {"name": "harmonic phonons by finite displacements in r²SCAN", "program": "Our DFT code for the forces and phonopy 4.13 for the interpolation, with our own scripts for the force constants and sums", "known_error": "In our tests of r²SCAN, 11 of 136 crystals with a measured structure had an imaginary mode, and in 7 crystals whose lowest mode was at 20i to 73i cm⁻¹, VASP's lay within 9 cm⁻¹ of it."}, "notes": ["The force constants are from frozen waves at 8 distinct wavevectors, on a superlattice that is at least 7 Å across.", "The LO–TO splitting is from Born charges and ε∞ found by perturbation theory in our DFT code with r²SCAN.", "The optical frequencies at Γ are without the shift of the longitudinal modes.", "The zone's boundary is listed only where a wave doubles the cell.", "The dispersion's lines are in the reciprocal axes of the conventional cell, and run from Γ up to the wave that doubles the primitive cell. A point with * is interpolated, which is least sure for the lowest branches, and can make a real mode imaginary. At ζ = 0 the longitudinal modes have their shift for that direction. On a superlattice under 10 Å across, a low mode with * can be off by half or more, as one was in our test of HfVGe.", "A negative frequency is an imaginary one.", "Wavevectors q are in the reciprocal axes of the conventional cell.", "The values leave out spin–orbit coupling.", "The remaining notes are on the crystal's structure and ground state.", "The gap in r²SCAN is typically 20 to 30% too narrow, by our tests."], "caution": "Some of these results are doubtful; see the notes after them.", "values": {"has_imaginary_modes": true, "most_imaginary_frequency_cm-1": -108, "most_imaginary_at": "q = (0, 1/2, 0)", "highest_frequency_cm-1": 1510, "optical_frequencies_at_gamma_cm-1": [-58, 60, 68, 82, 83, 86, 90, 99, 129, 129, 137, 161, 164, 179, 206, 218, 218, 220, 234, 234, 260, 269, 279, 287, 291, 301, 331, 345, 369, 374, 386, 516, 553, 569, 572, 650, 654, 662, 664, 678, 678, 720, 722, 849, 851, 899, 914, 1061, 1069, 1217, 1243, 1296, 1319, 1336, 1356, 1397, 1499], "highest_longitudinal_frequency_at_gamma_cm-1": 1510, "frequencies_at_zone_boundary_cm-1": {"q = (0, 1/2, 0)": [-108, -89, -82, -64, 59, 63, 73, 77, 84, 92, 94, 102, 111, 142, 152, 185, 188, 216, 235, 238, 244, 249, 272, 277, 307, 311, 332, 340, 349, 356, 377, 388, 390, 404, 515, 534, 553, 566, 645, 648, 687, 687, 705, 707, 719, 726, 838, 858, 900, 911, 1059, 1067, 1210, 1235, 1294, 1311, 1321, 1338, 1383, 1422], "q = (1/2, 1/2, 1/2)": [-99, -99, -67, -67, 64, 64, 79, 79, 97, 97, 136, 136, 142, 142, 187, 187, 199, 199, 244, 244, 260, 260, 266, 266, 291, 291, 322, 322, 348, 348, 389, 389, 396, 396, 523, 523, 561, 561, 650, 650, 689, 689, 706, 706, 720, 720, 843, 843, 890, 890, 1069, 1069, 1228, 1228, 1315, 1315, 1360, 1360, 1373, 1373], "q = (0, 1/2, 1/2)": [-95, -95, -71, -71, 70, 70, 71, 71, 96, 96, 99, 99, 147, 147, 164, 164, 182, 182, 236, 236, 240, 240, 274, 274, 322, 322, 324, 324, 354, 354, 389, 389, 398, 398, 532, 532, 550, 550, 647, 647, 687, 687, 706, 706, 723, 723, 851, 851, 901, 901, 1063, 1063, 1219, 1219, 1318, 1318, 1320, 1320, 1403, 1403], "q = (1/2, 1/2, 0)": [-80, -80, -79, -79, 68, 68, 78, 78, 95, 95, 135, 135, 147, 147, 179, 179, 206, 206, 234, 234, 253, 253, 268, 268, 294, 294, 333, 333, 335, 335, 393, 393, 399, 399, 533, 533, 549, 549, 650, 650, 689, 689, 706, 706, 721, 721, 844, 844, 889, 889, 1070, 1070, 1232, 1232, 1308, 1308, 1349, 1349, 1384, 1384], "q = (0, 0, 1/2)": [35, 35, 37, 37, 67, 67, 81, 81, 89, 89, 129, 129, 134, 134, 138, 138, 191, 191, 219, 219, 227, 227, 256, 256, 277, 277, 285, 285, 309, 309, 386, 386, 389, 389, 532, 532, 578, 578, 652, 652, 663, 663, 681, 681, 722, 722, 850, 850, 907, 907, 1065, 1065, 1227, 1227, 1320, 1320, 1363, 1363, 1488, 1488], "q = (1/2, 0, 0)": [46, 46, 59, 59, 74, 74, 86, 86, 114, 114, 119, 119, 141, 141, 178, 178, 193, 193, 214, 214, 233, 233, 266, 266, 269, 269, 290, 290, 303, 303, 322, 322, 404, 404, 546, 546, 564, 564, 660, 660, 673, 673, 680, 680, 717, 717, 850, 850, 895, 895, 1071, 1071, 1264, 1264, 1318, 1318, 1372, 1372, 1463, 1463], "q = (1/2, 0, 1/2)": [56, 56, 64, 64, 71, 71, 75, 75, 93, 93, 122, 122, 160, 160, 179, 179, 198, 198, 207, 207, 230, 230, 254, 254, 271, 271, 290, 290, 313, 313, 334, 334, 393, 393, 550, 550, 562, 562, 660, 660, 672, 672, 678, 678, 716, 716, 850, 850, 895, 895, 1071, 1071, 1246, 1246, 1335, 1335, 1377, 1377, 1456, 1456]}, "dispersion_cm-1": {"(ζ, 0, 0)": {"ζ = 0": [-58, 0, 0, 0, 60, 68, 82, 83, 86, 99, 100, 129, 129, 142, 161, 164, 179, 206, 218, 218, 220, 234, 242, 260, 279, 287, 291, 299, 301, 331, 345, 369, 374, 399, 516, 562, 569, 572, 654, 658, 664, 675, 678, 679, 720, 722, 849, 851, 899, 914, 1066, 1069, 1243, 1269, 1296, 1319, 1356, 1397, 1440, 1499], "ζ = 1/4*": [24, 40, 53, 59, 67, 73, 79, 84, 88, 105, 110, 129, 132, 151, 158, 162, 185, 207, 210, 219, 224, 232, 252, 263, 275, 278, 292, 295, 302, 325, 331, 340, 392, 405, 525, 561, 566, 566, 659, 659, 668, 673, 679, 680, 718, 720, 850, 851, 896, 906, 1068, 1071, 1252, 1268, 1306, 1318, 1358, 1390, 1446, 1487], "ζ = 1/2": [46, 46, 59, 59, 74, 74, 86, 86, 114, 114, 119, 119, 141, 141, 178, 178, 193, 193, 214, 214, 233, 233, 266, 266, 269, 269, 290, 290, 303, 303, 322, 322, 404, 404, 546, 546, 564, 564, 660, 660, 673, 673, 680, 680, 717, 717, 850, 850, 895, 895, 1071, 1071, 1264, 1264, 1318, 1318, 1372, 1372, 1463, 1463]}, "(0, ζ, 0)": {"ζ = 0": [-58, 0, 0, 0, 60, 73, 83, 84, 86, 90, 99, 129, 130, 137, 161, 165, 179, 206, 218, 220, 220, 234, 260, 269, 279, 284, 287, 299, 301, 332, 345, 371, 374, 385, 516, 553, 569, 572, 650, 654, 662, 664, 679, 692, 722, 727, 849, 899, 910, 924, 1061, 1069, 1217, 1243, 1296, 1319, 1336, 1357, 1397, 1510], "ζ = 1/4*": [-68, 40, 48, 50, 58, 67, 69, 79, 84, 95, 102, 121, 134, 140, 146, 174, 177, 193, 201, 231, 232, 249, 254, 267, 296, 310, 317, 324, 338, 343, 354, 367, 375, 387, 515, 550, 553, 570, 648, 652, 675, 676, 697, 701, 717, 726, 846, 879, 906, 917, 1060, 1068, 1213, 1238, 1295, 1316, 1337, 1337, 1389, 1463], "ζ = 1/2": [-108, -89, -82, -64, 59, 63, 73, 77, 84, 92, 94, 102, 111, 142, 152, 185, 188, 216, 235, 238, 244, 249, 272, 277, 307, 311, 332, 340, 349, 356, 377, 388, 390, 404, 515, 534, 553, 566, 645, 648, 687, 687, 705, 707, 719, 726, 838, 858, 900, 911, 1059, 1067, 1210, 1235, 1294, 1311, 1321, 1338, 1383, 1422]}, "(0, 0, ζ)": {"ζ = 0": [-58, 0, 0, 0, 61, 68, 82, 86, 89, 90, 101, 129, 129, 137, 161, 164, 179, 206, 218, 218, 223, 234, 234, 269, 279, 280, 287, 291, 306, 331, 369, 374, 385, 394, 516, 553, 572, 585, 650, 654, 662, 664, 678, 684, 720, 723, 849, 851, 901, 914, 1061, 1069, 1217, 1243, 1296, 1336, 1356, 1371, 1476, 1499], "ζ = 1/4*": [-40, 18, 33, 36, 62, 68, 82, 83, 86, 91, 115, 129, 129, 133, 151, 157, 183, 201, 218, 219, 223, 232, 241, 271, 273, 281, 283, 290, 306, 320, 378, 380, 386, 393, 520, 547, 574, 583, 651, 654, 662, 664, 679, 683, 720, 723, 850, 851, 903, 912, 1063, 1068, 1220, 1237, 1305, 1332, 1358, 1369, 1480, 1496], "ζ = 1/2": [35, 35, 37, 37, 67, 67, 81, 81, 89, 89, 129, 129, 134, 134, 138, 138, 191, 191, 219, 219, 227, 227, 256, 256, 277, 277, 285, 285, 309, 309, 386, 386, 389, 389, 532, 532, 578, 578, 652, 652, 663, 663, 681, 681, 722, 722, 850, 850, 907, 907, 1065, 1065, 1227, 1227, 1320, 1320, 1363, 1363, 1488, 1488]}}, "density_of_states": {"bin_width_cm-1": 100, "percent_of_modes": [13, 14, 13, 13, 0, 7, 9, 5, 6, 1, 3, 0, 4, 7, 2, 0], "percent_imaginary": 2.8}, "mean_frequency_cm-1": null, "zero_point_energy_meV_per_atom": null, "vibrational_entropy_J_per_K_mol_atoms": null, "isochoric_heat_capacity_J_per_K_mol_atoms": null}, "structure": {"cell": {"a": 7.381, "b": 3.837, "c": 9.429}, "sites": [["Rb", "2a", 0, 0.0619, 0], ["Sb", "2a", 0, 0.3762, 0.4045], ["B", "4b", 0.1698, 0.5181, 0.6858], ["O", "2a", 0, 0.5459, 0.7502], ["O", "2a", 0, 0.8769, 0.4064], ["O", "4b", 0.1852, 0.356, 0.2561], ["O", "4b", 0.1928, 0.3862, 0.5527]], "relaxed_in": "r²SCAN", "starting_structure": "a calculated one from the Materials Cloud three-dimensional crystals database, as copied in the data set Massive Atomic Diversity"}, "ground_state": {"method": "r²SCAN", "program": "our DFT code", "energy_above_hull_meV_per_atom": 25, "magnetic_order": "none"}, "notes_on_the_results": {"notes": ["There are imaginary modes at 5 of the 8 wavevectors that were calculated. The lowest calculated mode is 108i cm⁻¹ at q = (0, 1/2, 0). It has 91% of its kinetic energy on O. O moves furthest. So the crystal would distort at 0 K, unless zero-point motion prevents it. Heat can make such a structure stable, which harmonic phonons can't show.", "The sums over the modes don't count as values, since they need every mode to be real. With every imaginary mode, which is 2.8% of all, taken as a real one of the same size, the sums over the zone give a mean frequency of 513 cm⁻¹, a zero-point energy of 95.3 meV per atom, and at 298 K an entropy of 19.3 and a heat capacity of 16.1 J/(K·mol of atoms). The lowest gap in the spectrum runs from 406 to 515 cm⁻¹.", "The remaining notes are on the crystal's structure and ground state.", "The crystal lies 25 meV per atom above another structure of this formula, a measured one (COD 7224085) in space group Cc."]}, "run_times": {"this_property": ["Our DFT code, r²SCAN single point, 35 runs (20 atoms, 48 k-points): 12 to 22 s each on 4 vCPUs (AMD EPYC), summing to 10 min.", "Our DFT code, r²SCAN single point, 111 runs (40 atoms, 24 k-points): 7 to 21 s each on 16 vCPUs, summing to 25 min.", "Our DFT code, r²SCAN DFPT permittivity and Born charges with their ground state (20 atoms, 36 k-points, further k-points of its own for the field's response): 12 s on 16 vCPUs (AMD EPYC).", "phonopy, phonon spectrum and thermal properties from given force constants (20 atoms): 5 s on 4 vCPUs (AMD EPYC).", "phonopy, phonon density of states from given force constants (20 atoms): 3 s on 4 vCPUs (AMD EPYC).", "phonopy, phonon dispersion from given force constants (20 atoms): 2 s on 4 vCPUs (AMD EPYC).", "Together these used 7.5 vCPU-hours."]}}